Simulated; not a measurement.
{"formula": "TiPt", "space_group": "Pmma", "property": "relaxed structure and ground state", "method": {"name": "r²SCAN+rVV10", "program": "dft", "spin_orbit_shift_from": {"band gap": "r²SCAN+rVV10+SOC", "formation energy": "r²SCAN+rVV10+SOC"}, "in_general": "The crystal is relaxed with density functional theory in a plane-wave PAW code, using r²SCAN+rVV10, with spin. That is r²SCAN, a meta-GGA functional, with the nonlocal rVV10 term for dispersion forces. DFT starts from a learned potential's guess (PET-MAD or PET-OMat) where that lies near the starting structure, and from the starting structure too where the guess goes far. A few collinear magnetic orders are tried wherever a moment survives, and the relaxation keeps the starting symmetry unless such an order lowers it. All this is at 0 K, for perfectly ordered crystals, without zero-point energy, spin–orbit coupling or a Hubbard U."}, "values": {"volume_Å3_per_atom": 15.31, "density_g_per_cm3": 13.17, "formation_energy_eV_per_atom": -0.994, "cohesive_energy_eV_per_atom": 6.51, "band_gap_eV": 0.0, "formation_energy_with_spin_orbit_eV_per_atom": -0.989, "band_gap_with_spin_orbit_eV": 0.0, "magnetic_order": "antiferromagnetic", "net_spin_moment_μB_per_formula_unit": 0.0, "largest_atomic_spin_moment_μB": 0.32}, "structure": {"cell": {"a": 4.579, "b": 2.765, "c": 4.837}, "sites": [["Ti", "2e", 0.25, 0, 0.1984], ["Pt", "2f", 0.25, 0.5, 0.6868]], "relaxed_in": "r²SCAN+rVV10", "starting_structure": "a calculated one from the Materials Project", "before_relaxation": {"space_group": "Pmma", "cell": {"a": 4.6, "b": 2.768, "c": 4.85}, "sites": [["Ti", "2e", 0.25, 0, 0.1988], ["Pt", "2f", 0.25, 0.5, 0.6878]]}}, "notes_on_the_results": {"notes": ["Relaxed TiPt: space group Pmma, 4 atoms in the primitive cell, 15.31 Å³ per atom, 13.17 g/cm³", "Neighbours: Ti has 8 Pt (4 at 2.73, 2 at 2.74 and 2 at 2.83 Å) and 4 Ti (2 at 2.77 and 2 at 2.99 Å) [anticuboctahedron]. Pt has 8 Ti (4 at 2.73, 2 at 2.74 and 2 at 2.83 Å) and 4 Pt (2 at 2.77 and 2 at 2.92 Å) [anticuboctahedron].", "Formation energy: −0.994 eV per atom, from ω-Ti (space group P6/mmm, lower in r²SCAN+rVV10 than its usual form) and fcc Pt (space group Fm-3m).", "Cohesive energy: 6.51 eV per atom, from free atoms. The elements' own are Ti 4.92, Pt 6.12. The calculated values leave out spin–orbit coupling, which lowers the cohesive energy of this crystal by 0.29 eV per atom, to 6.22. That estimate combines the change in its formation energy with those in the elements' own cohesive energies.", "Magnetism: undecided, since the lowest states are too close to rank with confidence. The results here are for one of them, which is antiferromagnetic, with no net moment. Spins are parallel out to 2.99 Å, and opposed in all of the Ti–Ti pairs at 3.71 Å and in none at 4.07 Å. The spins form (001) layers 1.9 to 2.9 Å apart, two up and two down. The moments within atomic spheres, whose radii are about 0.4 of each atom's shortest bond and so grow with it, are Ti ±0.32 μB. DFT often gives a metal weak moments that the real one lacks, so these may not be real.", "This is the lowest state found from nine collinear starts. On the structure relaxed from parallel spins, rougher runs with fewer k-points give the states these energies in meV per Ti, by the share of Ti–Ti pairs that are opposed: this order (none at 2.99 Å and all at 3.71 Å), −1.1; all at 2.99 Å and none at 3.71 Å, −0.9; no moments, 0. With each relaxed and with the full k-points, this state lies 2.3 meV per Ti below the state without moments.", "Band gap (r²SCAN+rVV10): none, so it is a metal. The density of states at the Fermi level, averaged over about 0.1 eV, is 0.75 per eV per atom.", "In r²SCAN+rVV10 it is a metal with spin–orbit coupling and without it. The coupling lowers the density of states at the Fermi level by 0.04 per eV per atom, to 0.71.", "Spin moments in μB with the coupling (and without it, on the same k-mesh), given without their signs, and started from the ground state's own along c: Ti 0.28 (0.30). Orbital moments aren't counted.", "In r²SCAN+rVV10 the coupling raises the formation energy by 0.005 eV per atom, to −0.989."]}, "run_times": {"this_calculation": ["r²SCAN+rVV10 single point, 12 runs: from 6 s (4 atoms, 144 k-points, spin-polarised) to 32 s (4 atoms, 540 k-points, spin-polarised, light settings) on 4 vCPUs, summing to 3.6 min.", "r²SCAN+rVV10 single point (8 atoms, 1,700 k-points, spin-polarised): 25 s on 16 vCPUs (AMD EPYC).", "r²SCAN+rVV10 relaxation, 5 runs: from 11 s (4 atoms, 600 k-points, spin-polarised, 6 steps) to 19 s (8 atoms, 324 k-points, spin-polarised, 6 steps) on 16 vCPUs (AMD EPYC), summing to 68 s.", "r²SCAN+rVV10 single point with band energies (8 atoms, 1,700 k-points, bands at 327 k-points, spin-polarised): 41 s on 16 vCPUs (AMD EPYC).", "r²SCAN+rVV10 single point with density of states (8 atoms, 192 k-points, 1,536-point k-mesh for the density of states, spin-polarised): 13 s on 16 vCPUs (AMD EPYC).", "r²SCAN+rVV10+SOC single point with density of states (8 atoms, 192 k-points, 1,536-point k-mesh for the density of states): 1.8 min on 16 vCPUs (AMD EPYC).", "Together these used 82 vCPU-minutes."]}}